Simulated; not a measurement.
{"material": "amorphous SiO₂/largely crystalline HfO₂ with an oxide layer of 75% Mg and 25% Sc", "family": "dipole layers between amorphous silica and largely crystalline hafnia", "design": {"dopant": "Mg", "codopant": "Sc", "share": 25}, "added_cations_1e14_per_cm2": {"Mg": 5.44, "Sc": 1.81}, "method": "Learned potentials made this structure. NEP89 quenched the two films, and PET-MAD relaxed them, and then, with every mass set to 25 u, melted the middle of the stack at 5000 K, held it at 3200 K for 4.5 ps, cooled it to 1400 K in 9 ps and then to 100 K, and relaxed it. r²SCAN at 500 eV (PAW, Γ point, dipole correction) then relaxed it for up to 12 steps, towards 0.12 eV/Å. Atoms tagged 0 stayed where the potentials put them, and those tagged 2 moved as one body. The undoped stacks' and crystalline oxides' values were calculated beforehand in the DFT code, with the same PAW files. A threshold shift is the vacuum step of a blank, which is the same stack with a layer of HfO₂, less this stack's.", "check_against_measurements": "This method missed its check: for six elements, differences between mean shifts were 0.32 V off, where 0.25 was allowed and predicting no change gives 0.44. That supports a large change's direction, and not its size. The other quantities are unchecked. Measured with Sc alone, in other stacks: −0.05 V for a whole film of its oxide, with fixed charge taken out (Adachi et al., ECS Transactions 11(4), 157, 2007).", "limits": "There is no silicon channel, gate metal or fixed charge, and the layer was put at the interface by hand. The potentials have no explicit long-range electrostatics. PET-MAD's energies favour large dipoles more than r²SCAN's do, so it probably exaggerates differences between layers. The slab's free faces can set its gap. The melt's height is fixed by an assumed volume for each oxide, which the added thickness mostly repeats.", "note": "This is one small glass. Its step scatters from glass to glass by 0.6 to 1.2 V, depending on the layer, so only the mean of many is a prediction. A state's shares are as the DFT code divides it among the atoms, and another division would give other shares.", "zero_of_the_shifts": "The blank only adds HfO₂ to HfO₂, which should shift nothing, yet its vacuum step lies 0.26 ± 0.05 V from that of the stack with no layer, for an unknown cause. So the zero of these shifts is unsure by about that much, and those from the blank were mostly more negative than the measured ones.", "threshold_shift_of_all_cells_V": {"mean": -0.385, "standard_error": 0.079, "cells": 128, "mean_from_the_stack_with_no_layer": -0.121}, "r2SCAN": {"vacuum_step_hafnia_less_silica_eV": -0.242, "slab_gap_eV": 4.088, "highest_filled_state_shares": {"O": 0.96, "Si": 0.0, "Hf": 0.04, "Mg": 0.0, "Sc": 0.0}, "lowest_empty_state_shares": {"O": 0.58, "Si": 0.11, "Hf": 0.15, "Mg": 0.11, "Sc": 0.05}, "threshold_shift_V": -0.812, "largest_force_left_eV_per_angstrom": 0.11, "dopants": {"Mg": {"effective_coordination_number": 4.04, "oxygen_bond_angstrom": 2.002, "share_of_its_oxygens_on_Si": 0.65, "share_of_its_oxygens_on_Hf": 0.4}, "Sc": {"effective_coordination_number": 5.91, "oxygen_bond_angstrom": 2.124, "share_of_its_oxygens_on_Si": 0.33, "share_of_its_oxygens_on_Hf": 0.75}}, "Si_O_Si_bridges": 41, "oxygens_on_one_Si": 14, "O_O_bonds": 0}, "structure_from_the_learned_potentials": {"cell_angstrom": [10.5, 10.5, 28.0], "elements": "O Si O O O Si Si Si Si O O Si O O Si O O Si O O O Si O O O O O Si Si Si O O O O O Si O Si O Si O O O Si Si O O O Si Si O O Si O Si O O O O O O Si O O Si O O O O O O Si Hf O O Hf O Hf O Hf O O Hf O Hf O O O O O Hf Hf Hf O O Hf O O O Hf O Hf O Hf O O O O Hf Hf Hf Hf O Hf O O O Hf O O O O O Hf O Hf O O O O Hf O O O O Hf O O O O O Hf O O Mg Sc O Mg Sc O O Mg Mg O O Mg O O O Mg O", "tags": "00010110100001111010110111100011010001011100000110011110100001100101011122221121112222111111222122112222111122111222211221212211111221112122221111111111111111111", "positions_angstrom": [[9.705, 2.914, 5.262], [5.353, 4.503, 6.673], [2.316, 9.972, 5.786], [6.041, 3.862, 10.767], [0.91, 6.389, 7.602], [8.098, 4.956, 13.526], [6.149, 0.184, 11.478], [0.956, 6.766, 6.003], [2.27, 9.465, 13.745], [6.154, 0.969, 7.868], [7.594, 1.298, 5.7], [10.492, 2.656, 8.412], [0.578, 3.699, 7.317], [0.383, 7.24, 12.235], [6.897, 9.392, 14.113], [1.794, 7.316, 10.05], [1.987, 10.347, 10.438], [9.18, 1.547, 6.038], [7.853, 8.765, 9.936], [6.654, 5.392, 6.293], [2.347, 3.042, 11.291], [9.69, 10.306, 13.254], [1.204, 1.643, 8.79], [9.697, 1.356, 12.836], [8.538, 6.227, 12.633], [5.307, 1.359, 12.205], [9.396, 9.369, 11.972], [7.882, 5.614, 7.299], [3.874, 9.891, 6.323], [2.011, 6.292, 8.788], [0.193, 4.795, 11.611], [6.529, 6.329, 9.973], [5.508, 2.968, 6.156], [2.59, 8.397, 12.56], [10.183, 0.298, 5.689], [0.75, 9.684, 6.252], [4.953, 0.424, 5.62], [7.854, 7.192, 9.566], [9.308, 1.839, 7.637], [1.904, 7.244, 11.683], [9.889, 0.119, 9.783], [2.566, 5.754, 11.939], [0.666, 5.363, 5.18], [6.073, 1.426, 6.302], [3.725, 6.947, 6.485], [9.153, 5.271, 6.454], [5.13, 4.514, 8.294], [2.054, 4.809, 9.521], [1.762, 4.518, 11.222], [10.303, 4.247, 5.995], [4.221, 5.457, 6.028], [9.942, 3.197, 9.769], [0.957, 0.058, 9.271], [6.438, 9.494, 12.545], [6.322, 4.743, 9.482], [3.804, 10.355, 7.887], [8.459, 9.957, 14.286], [2.442, 7.147, 5.549], [4.506, 8.368, 6.248], [0.769, 9.697, 7.885], [0.193, 8.203, 5.786], [9.808, 6.19, 11.643], [6.975, 2.482, 14.576], [7.91, 7.113, 7.949], [4.909, 0.551, 8.837], [0.647, 9.937, 13.975], [7.689, 4.542, 8.52], [4.145, 1.753, 9.57], [3.37, 6.848, 8.082], [5.409, 10.155, 10.129], [9.236, 6.57, 10.182], [8.727, 9.926, 10.614], [0.917, 6.488, 22.382], [0.908, 2.486, 20.813], [0.916, 5.012, 20.998], [4.415, 1.234, 22.394], [9.898, 9.514, 19.197], [6.381, 7.341, 16.594], [2.666, 5.338, 22.814], [1.124, 0.215, 18.903], [7.718, 8.878, 17.262], [6.779, 7.916, 14.716], [6.164, 3.898, 21.288], [6.167, 0.086, 22.82], [0.913, 1.231, 22.393], [7.913, 10.265, 20.999], [5.29, 5.643, 16.455], [9.471, 3.972, 19.109], [2.903, 1.469, 18.664], [5.931, 3.853, 19.182], [4.254, 1.258, 14.822], [4.784, 2.054, 18.755], [7.915, 6.487, 22.384], [4.411, 7.735, 20.806], [0.915, 10.266, 20.992], [9.222, 2.612, 17.429], [2.663, 2.528, 22.768], [7.91, 2.488, 20.808], [3.081, 0.325, 13.333], [9.625, 8.224, 17.729], [6.167, 7.778, 22.761], [7.914, 1.236, 22.392], [4.416, 10.263, 21.005], [2.665, 3.896, 21.292], [2.579, 1.576, 15.839], [5.75, 0.356, 18.897], [4.526, 3.117, 14.296], [8.13, 3.62, 12.527], [6.164, 9.149, 21.289], [9.664, 9.152, 21.278], [5.954, 3.72, 15.803], [2.743, 8.432, 17.202], [8.072, 1.101, 17.583], [4.415, 6.482, 22.389], [2.658, 7.78, 22.759], [9.657, 2.532, 22.77], [7.91, 7.737, 20.799], [1.097, 5.717, 18.667], [2.562, 9.274, 19.033], [9.666, 5.343, 22.812], [4.414, 5.011, 20.998], [0.511, 1.837, 17.982], [9.665, 7.783, 22.749], [4.54, 5.314, 18.437], [4.411, 2.484, 20.809], [2.663, 9.149, 21.284], [7.662, 3.989, 17.074], [0.861, 9.716, 17.103], [5.357, 1.697, 16.642], [2.598, 4.306, 19.165], [8.018, 5.377, 18.646], [9.666, 0.088, 22.81], [6.165, 5.336, 22.812], [9.709, 6.593, 19.004], [6.273, 6.447, 18.636], [6.531, 0.021, 17.151], [2.66, 0.086, 22.813], [2.733, 8.965, 15.196], [7.914, 5.015, 20.996], [0.917, 7.737, 20.795], [6.162, 2.529, 22.763], [9.663, 3.9, 21.293], [4.168, 3.64, 17.306], [2.935, 6.617, 18.134], [8.899, 2.565, 14.204], [6.031, 3.258, 12.753], [8.425, 6.507, 16.885], [0.819, 0.691, 15.751], [2.173, 2.948, 17.401], [0.747, 4.492, 17.131], [6.565, 4.97, 14.059], [3.197, 1.12, 11.398], [10.062, 5.647, 16.01], [5.907, 10.344, 15.013], [0.728, 7.142, 16.985], [9.087, 2.451, 11.26], [4.842, 8.605, 17.054], [9.245, 4.639, 14.608], [9.957, 2.057, 15.674], [2.76, 2.941, 9.273], [7.676, 0.678, 10.974]]}, "structure_after_r2SCAN": {"cell_angstrom": [10.5, 10.5, 28.0], "elements": "O Si O O O Si Si Si Si O O Si O O Si O O Si O O O Si O O O O O Si Si Si O O O O O Si O Si O Si O O O Si Si O O O Si Si O O Si O Si O O O O O O Si O O Si O O O O O O Si Hf O O Hf O Hf O Hf O O Hf O Hf O O O O O Hf Hf Hf O O Hf O O O Hf O Hf O Hf O O O O Hf Hf Hf Hf O Hf O O O Hf O O O O O Hf O Hf O O O O Hf O O O O Hf O O O O O Hf O O Mg Sc O Mg Sc O O Mg Mg O O Mg O O O Mg O", "tags": "00010110100001111010110111100011010001011100000110011110100001100101011122221121112222111111222122112222111122111222211221212211111221112122221111111111111111111", "positions_angstrom": [[9.705, 2.914, 5.262], [5.353, 4.503, 6.673], [2.316, 9.972, 5.786], [6.033, 3.822, 10.734], [0.91, 6.389, 7.602], [8.126, 4.888, 13.444], [6.151, 0.112, 11.44], [0.956, 6.766, 6.003], [2.3, 9.426, 13.669], [6.154, 0.969, 7.868], [7.594, 1.298, 5.7], [10.492, 2.656, 8.412], [0.578, 3.699, 7.317], [0.404, 7.209, 12.245], [6.926, 9.261, 14.012], [1.778, 7.299, 10.045], [1.972, 10.33, 10.428], [9.18, 1.547, 6.038], [7.831, 8.766, 9.876], [6.654, 5.392, 6.293], [2.344, 3.022, 11.256], [9.711, 10.222, 13.173], [1.204, 1.643, 8.79], [9.704, 1.265, 12.735], [8.531, 6.187, 12.574], [5.316, 1.275, 12.181], [9.417, 9.298, 11.876], [7.882, 5.614, 7.299], [3.874, 9.891, 6.323], [2.011, 6.292, 8.788], [0.202, 4.795, 11.564], [6.538, 6.312, 9.976], [5.508, 2.968, 6.156], [2.647, 8.347, 12.506], [10.183, 0.298, 5.689], [0.75, 9.684, 6.252], [4.953, 0.424, 5.62], [7.854, 7.184, 9.563], [9.308, 1.839, 7.637], [1.919, 7.201, 11.672], [9.87, 0.144, 9.744], [2.58, 5.714, 11.917], [0.666, 5.363, 5.18], [6.073, 1.426, 6.302], [3.725, 6.947, 6.485], [9.153, 5.271, 6.454], [5.13, 4.514, 8.294], [2.063, 4.802, 9.497], [1.761, 4.495, 11.192], [10.303, 4.247, 5.995], [4.221, 5.457, 6.028], [9.938, 3.203, 9.759], [0.947, 0.06, 9.266], [6.464, 9.385, 12.447], [6.324, 4.733, 9.48], [3.804, 10.355, 7.887], [8.483, 9.84, 14.192], [2.442, 7.147, 5.549], [4.506, 8.368, 6.248], [0.769, 9.697, 7.885], [0.193, 8.203, 5.786], [9.82, 6.185, 11.618], [7.018, 2.371, 14.464], [7.91, 7.113, 7.949], [4.909, 0.551, 8.837], [0.672, 9.86, 13.883], [7.689, 4.542, 8.52], [4.151, 1.746, 9.575], [3.37, 6.848, 8.082], [5.4, 10.113, 10.088], [9.255, 6.595, 10.161], [8.721, 9.903, 10.56], [0.97, 6.31, 22.235], [0.961, 2.308, 20.667], [0.969, 4.833, 20.851], [4.468, 1.056, 22.247], [9.934, 9.366, 19.059], [6.435, 7.196, 16.469], [2.719, 5.159, 22.667], [1.166, 0.074, 18.779], [7.769, 8.742, 17.13], [6.821, 7.78, 14.589], [6.217, 3.719, 21.141], [6.219, -0.092, 22.674], [0.966, 1.053, 22.247], [7.965, 10.086, 20.853], [5.333, 5.505, 16.356], [9.553, 3.859, 18.967], [2.941, 1.317, 18.535], [5.959, 3.678, 19.041], [4.307, 1.162, 14.726], [4.822, 1.89, 18.623], [7.968, 6.309, 22.238], [4.464, 7.557, 20.66], [0.968, 10.088, 20.846], [9.287, 2.511, 17.295], [2.716, 2.35, 22.622], [7.963, 2.309, 20.662], [3.089, 0.284, 13.242], [9.696, 8.114, 17.57], [6.22, 7.599, 22.615], [7.967, 1.058, 22.246], [4.468, 10.084, 20.858], [2.718, 3.718, 21.146], [2.631, 1.464, 15.729], [5.808, 0.204, 18.754], [4.569, 3.026, 14.222], [8.144, 3.566, 12.433], [6.217, 8.971, 21.143], [9.717, 8.974, 21.132], [6.005, 3.608, 15.744], [2.793, 8.275, 17.09], [8.154, 0.984, 17.435], [4.468, 6.304, 22.242], [2.711, 7.602, 22.612], [9.71, 2.354, 22.623], [7.963, 7.559, 20.652], [1.151, 5.574, 18.552], [2.61, 9.134, 18.891], [9.719, 5.164, 22.665], [4.467, 4.833, 20.852], [0.556, 1.689, 17.834], [9.718, 7.604, 22.602], [4.594, 5.165, 18.332], [4.464, 2.305, 20.662], [2.716, 8.97, 21.138], [7.72, 3.875, 16.96], [0.887, 9.583, 16.98], [5.423, 1.576, 16.528], [2.637, 4.153, 19.031], [8.109, 5.281, 18.526], [9.719, -0.09, 22.663], [6.218, 5.158, 22.666], [9.79, 6.492, 18.864], [6.345, 6.291, 18.504], [6.618, -0.097, 17.022], [2.713, -0.093, 22.666], [2.782, 8.941, 15.111], [7.967, 4.836, 20.85], [0.97, 7.558, 20.649], [6.214, 2.35, 22.616], [9.716, 3.721, 21.146], [4.201, 3.504, 17.184], [2.995, 6.466, 18.031], [8.939, 2.496, 14.096], [6.052, 3.188, 12.716], [8.511, 6.383, 16.747], [0.859, 0.594, 15.684], [2.217, 2.823, 17.282], [0.796, 4.363, 16.999], [6.609, 4.88, 14.012], [3.188, 1.101, 11.37], [10.171, 5.548, 15.867], [5.937, 10.213, 14.901], [0.829, 7.019, 16.848], [9.054, 2.362, 11.184], [4.888, 8.426, 16.924], [9.309, 4.557, 14.48], [10.008, 1.96, 15.539], [2.781, 2.941, 9.254], [7.664, 0.641, 10.935]]}, "run_times": ["melt and quench of 2 cells with the learned potential PET-MAD, 64 runs (161 atoms): 1,972 to 5,791 s each on 4 vCPUs (AMD EPYC, Intel Xeon).", "r²SCAN relaxation, 128 runs (161 atoms): 85 to 767 s each on 16 vCPUs (AMD EPYC, Intel Xeon).", "HSE06 single point, 4 runs (161 atoms): 411 to 1,130 s each on 16 vCPUs (AMD EPYC, Intel Xeon)."]}